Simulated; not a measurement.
{"formula": "Hg3VS2F6", "space_group": "C2/m", "property": "band gap", "method": {"name": "HSE06, without phonons or spin–orbit coupling, but for the values that name the coupling", "program": "dft", "known_error": "In our tests on 44 magnetic insulators of 3d metals, HSE06 missed the measured gap, mostly an edge of absorption, by 0.7 eV on average, and was usually too wide."}, "notes": ["The least direct gap is taken within one spin.", "HSE06's band edges were sought on its k-mesh, at points where the ground state's bands lie at or near their edges, and where its own levels pointed to a narrower gap. So a place that symmetry doesn't fix is usually taken from those bands, and is only rough.", "Excitations within a partly filled d shell can absorb light far below this gap.", "That is with the moments along c, and is only an estimate, since a magnet's band edges may be other states in the two methods.", "Coordinates of k are in the reciprocal axes of the conventional cell.", "The remaining notes are on the crystal's structure and ground state.", "r²SCAN+U+rVV10 can choose the wrong magnetic order, or give one to a crystal that really has none.", "A U can give moments to a compound with one d electron that really has none, as it does the metal SrVO₃, and VO₂, whose ions really pair.", "With a U, an order of the d orbitals can distort a crystal far more than it really does."], "caution": "The crystal's structure or ground state is in some doubt; see the notes after the results.", "values": {"band_gap_eV": 3.06, "gap_type": "indirect", "valence_top_at": "Γ", "conduction_bottom_at": "near k = (0, 0.38, 0.5)", "least_direct_gap_eV": 3.25, "least_direct_gap_at": "Γ", "band_gap_with_spin_orbit_eV": 3.05, "sizes_of_the_largest_moments_within_atomic_spheres_μB": {"V": 0.77}}, "structure": {"cell": {"a": 12.668, "b": 7.447, "c": 4.634, "beta": 110.16}, "sites": [["Hg", "2a", 0, 0, 0], ["Hg", "4f", 0.25, 0.25, 0.5], ["V", "2b", 0, 0.5, 0], ["S", "4i", 0.1364, 0, 0.5131], ["F", "4i", 0.4136, 0, 0.6006], ["F", "8j", 0.0937, 0.3184, 0.9389]], "relaxed_in": "r²SCAN+U+rVV10 (U = 1 eV on V)", "starting_structure": "a calculated one, made by putting other elements into a structure from the Materials Project or the Crystallography Open Database and relaxing it with the learned potential PET-OMat"}, "ground_state": {"method": "r²SCAN+U+rVV10", "program": "dft", "energy_above_hull_meV_per_atom": 0, "band_gap_eV": 1.31, "band_gap_with_spin_orbit_eV": 1.3, "magnetic_order": "ferromagnetic", "kind_of_order_is_decided_in_this_method": false}, "notes_on_the_results": {"notes": ["Both edges belong to the majority spin.", "The gap with spin–orbit coupling is HSE06's, less the 0.01 eV that the coupling takes from the gap in r²SCAN+U+rVV10 on this structure.", "The remaining notes are on the crystal's structure and ground state.", "The crystal's relaxation moved far from the starting structure.", "The crystal's relaxation began in space group R-3m with 12 atoms in the primitive cell, and didn't keep that symmetry.", "The magnetic order is undecided, since the lowest states are too close to rank with confidence."]}, "run_times": {"this_property": ["HSE06 single point with band energies (12 atoms, 36 k-points, bands at 6 k-points, spin-polarised): 44 s on 16 vCPUs (AMD EPYC)."]}}